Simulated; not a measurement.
{"series": "The size of Cd on a site of Ni in metals", "what_changes": "the host", "about": "These values are gathered from the members' own records, and the series may have further members that aren't given here. A pair of members is compared in the methods that have both. The methods disagree on it if two put it in opposite orders, each by more than any stated margin, and it's otherwise too close to tell if one is within that margin. Signs are counted likewise. A percentage is null where the mean size is within the margin. Agreement between methods doesn't show that they're right.", "quantities": [{"quantity": "the relaxation volume, in Å³", "methods_and_checks": ["Plane-wave PAW DFT, from supercells' stresses, with each method on its own lattice. On about 4×4×4 k-points the main method (PBEsol, or RPBE in Fe, Co and Ni) missed 63 measured volumes of solutes and vacancies in elemental metals by just over 25% of their mean size on average, with every clear sign right, which narrowly fails a mark that was set beforehand. It was worst in iron and for both vacancies that were checked, whose contractions came out about twice the measured ones. No compound was checked. The series' departures from straight lines depend on the k-mesh, and are unsure."], "members": [{"member": "B2 NiAl", "PBEsol": 11.2, "r²SCAN": 11.5, "RPBE": 12.3}, {"member": "fluorite-type NiSi2", "PBEsol": 21.0, "r²SCAN": 22.8, "RPBE": 23.4}, {"member": "orthorhombic NiSi", "PBEsol": 12.2, "r²SCAN": 13.0, "RPBE": 13.7}], "agreement": {"margin": 0.7, "all methods": {"on_each_member's_sign": {"agree": 3, "disagree": 0}, "on_each_pair's_order": {"agree": 3, "disagree": 0}}, "r²SCAN against PBEsol": {"on_each_member's_sign": {"agree": 3, "disagree": 0}, "on_each_pair's_order": {"agree": 3, "disagree": 0}, "mean_difference": 0.967, "mean_absolute_difference_as_percent_of_the_mean_size": 6.5, "mean_absolute_difference_in_changes_between_members_as_percent_of_their_mean_size": 15.3}, "RPBE against PBEsol": {"on_each_member's_sign": {"agree": 3, "disagree": 0}, "on_each_pair's_order": {"agree": 3, "disagree": 0}, "mean_difference": 1.67, "mean_absolute_difference_as_percent_of_the_mean_size": 11.3, "mean_absolute_difference_in_changes_between_members_as_percent_of_their_mean_size": 13.3}}}]}